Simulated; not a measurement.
{"formula": "Cs2Pt(CN)4", "space_group": "Imma", "property": "refractive index and optical absorption", "method": {"name": "r²SCAN by independent particles, moved to HSE06's gap, without excitons, local fields, phonons or spin–orbit coupling", "program": "dft", "known_error": "In our tests on 54 crystals with direct gaps over 1.2 eV, it missed the refractive index measured below the gap by 3% on average, while Abbe numbers were about a quarter too high, and absorption near the edge was often only half the measured."}, "notes": ["If p, d or f levels of Pt form a band edge, spin–orbit coupling mixes them, which can shrink the spread between polarisations.", "The onsets share the error of HSE06's gap. In our tests on nine compounds of Pd, Pt or Ir without moments, none an oxide, fluoride or chloride, HSE06 missed the measured gap by 0.3 eV on average, either way.", "Coordinates of k are in the reciprocal axes of the conventional cell.", "The remaining notes are on the crystal's structure and ground state.", "The gap in r²SCAN is typically 20 to 30% too narrow, by our tests.", "With spin–orbit coupling a gap in r²SCAN is usually too narrow, so it needn't be nearer the real one than the gap without."], "caution": "Some of these results are doubtful; see the notes after them.", "values": {"refractive_index_at_long_wavelengths": 1.67, "electronic_permittivity": 2.8, "refractive_index_at_589_nm": 1.71, "refractive_index_at_589_nm_by_polarisation": {"along a": 1.58, "along b": 1.77, "along c": 1.77}, "birefringence_at_long_wavelengths": 0.188, "birefringence_at_589_nm": 0.189, "abbe_number": 27, "onset_of_direct_absorption_at_1_per_μm_eV": 4.0, "onset_above_band_gap_eV": 0.0, "onset_of_direct_absorption_at_10_per_μm_eV": 4.11, "direct_absorption_at_589_nm_per_μm": 0, "efficiency_of_an_ideal_solar_cell_0.5_μm_thick_by_direct_absorption_percent": 0.0}, "structure": {"cell": {"a": 7.956, "b": 11.516, "c": 11.478}, "sites": [["Cs", "4a", 0, 0, 0], ["Cs", "4e", 0, 0.25, 0.7161], ["Pt", "4c", 0.25, 0.25, 0.25], ["C", "8g", 0.25, 0.0779, 0.25], ["C", "8i", 0.2336, 0.25, 0.078], ["N", "8g", 0.25, 0.5232, 0.25], ["N", "8i", 0.2162, 0.25, 0.9773]], "relaxed_in": "r²SCAN", "starting_structure": "a guess, made by putting other elements into another crystal's structure, and relaxing or resizing it with learned potentials"}, "ground_state": {"method": "r²SCAN", "program": "dft", "energy_above_hull_meV_per_atom": 0, "magnetic_order": "none"}, "notes_on_the_results": {"notes": ["Every transition is moved up by 0.90 eV, which makes the least direct gap 3.99 eV, as in HSE06. That is also its band gap.", "The transition across r²SCAN's least direct gap, at the zone-boundary point k = (0, 1, 0), is allowed: its Kane energy 2|p|²/m is 1.38 eV, as a mean over polarisations (4.2 along a, 0.00 along b and 0.00 along c).", "Some polarisation reaches 1 per μm at 3.99 eV, and at 4.91 eV all of them do, a spread of 0.92 eV. By axis, it is first reached at 3.99 eV along a, 4.87 eV along b and 4.91 eV along c.", "Up to 11 eV, the mean ε₂, smoothed by 0.1 eV, has 6 peaks, of which the lowest in energy and the most prominent are 1.0 at 4.2 eV, 1.5 at 5.2 eV, 3.9 at 8.2 eV and 5.0 at 8.6 eV.", "Spin–orbit coupling, which is left out, narrows the least direct gap by 0.24 eV, and may move the onsets by as much."]}, "run_times": {"this_property": ["HSE06 single point with band energies (22 atoms, 16 k-points, bands at 1 k-point): 33 s on 16 vCPUs (Intel Xeon).", "r²SCAN single point with independent-particle optics (22 atoms, 32 k-points, 16-point k-mesh for the optics, 179 bands, k·p interpolation between the k-points): 2.4 min on 4 vCPUs (Intel Xeon).", "r²SCAN single point with independent-particle optics (22 atoms, 32 k-points, 1 k-point for the optics, 53 empty bands): 36 s on 4 vCPUs (Intel Xeon).", "Together these used 21 vCPU-minutes."]}}